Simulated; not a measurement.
{"formula": "SrMgNiH4", "space_group": "P2_13", "property": "piezoelectric response", "method": {"name": "r²SCAN, from the Berry phases and stresses of strained cells, the Born charges and the vibrations at Γ, at 0 K", "program": "dft", "known_error": "In our tests of r²SCAN on three crystals like wurtzite, d₃₃ was 2 to 20% from the measured one, and a soft crystal's coefficients, or those whose electrons' and atoms' parts largely cancel, can be much further off."}, "notes": ["The H nuclei's zero-point motion is left out, and can change the response greatly where a hydrogen bond is short or a group of atoms turns easily.", "The coefficients are the independent ones of one domain, in Voigt's notation, with x along a and y in the plane of a and b. e is for a held strain, and d for a free crystal. Both change sign in the inverted crystal.", "The remaining notes are on the crystal's structure and ground state.", "The gap in r²SCAN is typically 20 to 30% too narrow, by our tests."], "structure": {"cell": {"a": 6.873}, "sites": [["Sr", "4a", 0.337, 0.337, 0.337], ["Mg", "4a", 0.652, 0.652, 0.652], ["Ni", "4a", 0.0612, 0.0612, 0.0612], ["H", "4a", 0.9279, 0.9279, 0.9279], ["H", "12b", 0.0398, 0.5816, 0.2337]], "relaxed_in": "r²SCAN", "starting_structure": "a measured one, of the deuterated compound, from the Crystallography Open Database"}, "values": {"largest_longitudinal_e_C_per_m2": 0.22, "largest_longitudinal_d_pC_per_N": 3.1, "largest_shear_d_pC_per_N": 5.3, "size_of_hydrostatic_d_pC_per_N": 0.0, "largest_longitudinal_g_mV_m_per_N": 19.7, "largest_thickness_coupling_k2_percent": 0.3, "largest_shear_thickness_coupling_k2_percent": 0.6, "largest_clamped_film_e31f_C_per_m2": 0.19, "largest_harvesting_figure_GPa": 0.23, "e_C_per_m2": {"e14": -0.19}, "d_pC_per_N": {"d14": -5.3}, "elastic_constants_GPa": {"C11": 90.7, "C12": 33.1, "C44": 35.8}}, "ground_state": {"method": "r²SCAN", "program": "dft", "energy_above_hull_meV_per_atom": 0, "magnetic_order": "none"}, "notes_on_the_results": {"notes": ["The longitudinal e is largest in size along [111], at −0.22 C/m². Of that, −0.02 comes from the electrons with the atoms held, and −0.20 from the atoms' shifts, to which the vibration at 77 cm⁻¹ (83% Sr and 11% Ni, by kinetic energy) gives −0.20.", "A plate's most nearly longitudinal thickness vibration has a coupling k² of up to 0.3%, with the plate's normal along [111]. Along it, the static permittivity with the cell held is 17.4, and the stiffness against stretching is 100 GPa. A shear thickness vibration's k² is up to 0.6%, with the normal along (x, y, z) = (0.71, 0.00, 0.71). Its motion is along (x, y, z) = (0.00, 1.00, 0.00), with an e of 0.19 C/m² in size and a stiffness at zero field of 35.8 GPa. The static permittivity along that normal is 17.4.", "In a film that its substrate holds in the plane, the transverse coefficient e₃₁,f, which is the charge on its faces for a stretch in the plane, is up to 0.19 C/m² in size, with the film's normal along [001]. With that normal, e₃₁,f is −0.19 C/m² for a stretch along (x, y, z) = (0.71, 0.71, 0.00), against +0.19 for one across that. Of the −0.19, −0.02 comes from the electrons with the atoms held, and −0.17 from the atoms' shifts, to which the vibration at 77 cm⁻¹ (83% Sr and 11% Ni, by kinetic energy) gives −0.18. The harvesting figure e₃₁,f²/ε is up to 0.23 GPa, with the normal along [001], where the film's relative permittivity is 17.4.", "In size, the largest longitudinal d is 3.1 pC/N, along [111]. The largest voltage coefficient g of a plate with electrodes on its faces, which is d over the free crystal's permittivity, both along its normal, is 19.7 mV m/N, along [111]. The largest shear coefficient of any cut is 5.3 pC/N in size, with the field along [001], and the shear in the plane normal to the field. The crystal isn't polar, so an equal pressure on all sides gives no polarisation."]}, "run_times": {"this_property": ["r²SCAN DFPT Γ-point phonons, permittivity and Born charges with their ground state (28 atoms, 54 k-points, further k-points of its own for the field's response): 38 s on 16 vCPUs (AMD EPYC).", "r²SCAN single point with Berry-phase polarisation (28 atoms, 4×4×4 k-mesh): 16 s on 4 vCPUs (AMD EPYC).", "r²SCAN single point with Berry-phase polarisation, 2 runs (28 atoms, 4×4×4 k-mesh): 13 to 14 s each on 16 vCPUs (AMD EPYC).", "Together these used 18 vCPU-minutes."]}}